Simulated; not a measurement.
{"material": "amorphous SiO₂/largely crystalline HfO₂ with an oxide layer of 50% Nb and 50% Tm, at 10.9×10¹⁴ cations/cm²", "family": "thinner and thicker dipole layers between amorphous silica and largely crystalline hafnia", "design": {"dopant": "Nb", "codopant": "Tm", "share": 50, "cations": 12}, "added_cations_1e14_per_cm2": {"Nb": 5.44, "Tm": 5.44}, "method": "Learned potentials made this structure. NEP89 quenched the two films, and PET-MAD relaxed them, and then, with every mass set to 25 u, melted the middle of the stack at 5000 K, held it at 3200 K for 4.5 ps, cooled it to 1400 K in 9 ps and then to 100 K, and relaxed it. r²SCAN in our DFT code at 500 eV (PAW, Γ point, dipole correction) then relaxed it for up to 12 steps, towards 0.12 eV/Å. Atoms tagged 0 stayed where the potentials put them, and those tagged 2 moved as one body. The undoped stacks' and crystalline oxides' values were calculated beforehand in our DFT code, with the same PAW files. A threshold shift is the vacuum step of a blank, which is the same stack with a layer of HfO₂, less this stack's. The learned potential is poor for open 4f shells, so it melted Lu in place of Tm, and only the DFT relaxation tells the two apart. There Tm is trivalent, with its 4f electrons held in the core, so their levels are left out of the gap. The blank's layer has as many cations as this one. What HSE06 adds to the blank is taken from a blank with eight. No cell was tested for whether bonds still join the silica to the hafnia.", "check_against_measurements": "At this dose the method failed its check. With La, Al and Y, mean shifts from the blank were 0.37 V off, where predicting no shift gives 0.29, though the three came out in the measured order. From the stack with no layer, which wasn't the check's zero, they were 0.20 V off. The measured values were interpolated or scaled from other doses, and the other elements and quantities are unchecked at this one. No measured shift was compared for Nb. No measured shift was compared for Tm.", "limits": "There is no silicon channel, gate metal or fixed charge, and the layer was put at the interface by hand. The potentials have no explicit long-range electrostatics. PET-MAD's energies favour large dipoles more than r²SCAN's do, so it probably exaggerates differences between layers. The slab's free faces can set its gap. The melt's height is fixed by an assumed volume for each oxide, which the added thickness mostly repeats.", "note": "This is one small glass. Its step scatters from glass to glass by 0.6 to 1.2 V, depending on the layer, so only the mean of many is a prediction. A state's shares are as our DFT code divides it among the atoms, and another division would give other shares.", "caution": "Some of these results are doubtful; see the notes after them.", "zero_of_the_shifts": "The blank only adds HfO₂ to HfO₂, which should shift nothing, yet its vacuum step lies 0.41 ± 0.05 V from that of the stack with no layer, for an unknown cause. So the zero of these shifts is unsure by about that much, and those from the blank were mostly more negative than the measured ones. This layer's mean shift is negative from the blank and positive from the stack with no layer, so the calculation doesn't show which way it moves a threshold.", "threshold_shift_of_all_cells_V": {"mean": -0.107, "standard_error": 0.078, "cells": 128, "mean_from_the_stack_with_no_layer": 0.303}, "r2SCAN": {"vacuum_step_hafnia_less_silica_eV": -1.886, "slab_gap_eV": 3.08, "highest_filled_state_shares": {"O": 0.95, "Si": 0.02, "Hf": 0.0, "Nb": 0.0, "Tm": 0.02}, "lowest_empty_state_shares": {"O": 0.34, "Si": 0.01, "Hf": 0.06, "Nb": 0.59, "Tm": 0.0}, "threshold_shift_V": 0.601, "largest_force_left_eV_per_angstrom": 0.064, "dopants": {"Nb": {"effective_coordination_number": 4.47, "oxygen_bond_angstrom": 1.905, "share_of_its_oxygens_on_Si": 0.22, "share_of_its_oxygens_on_Hf": 0.52}, "Tm": {"effective_coordination_number": 5.03, "oxygen_bond_angstrom": 2.197, "share_of_its_oxygens_on_Si": 0.48, "share_of_its_oxygens_on_Hf": 0.13}}, "Si_O_Si_bridges": 41, "oxygens_on_one_Si": 14, "O_O_bonds": 0}, "structure_from_the_learned_potentials": {"cell_angstrom": [10.5, 10.5, 31.0], "elements": "O O Si Si Si Si O Si O O O Si O O O O O O O O Si Si Si Si O O O O O O O Si O O O O O O Si O Si O O O Si Si Si Si O O Si Si Si O O O Si O O O O O O Si Si Si O O O O O O Hf O O O Hf O Hf O O Hf Hf O Hf O O O O Hf O Hf Hf O O O O O O O O O O O O O O O O Hf O O Hf Hf O Hf O O O O Hf Hf Hf O Hf Hf Hf Hf O O O O O O Hf O O O O Hf Hf O O Hf O O O O O Nb O O O O O Tm Tm O Nb O Tm Tm O Nb O O O Tm O Nb Nb O O O O O O Tm Nb O", "tags": "010000111110011101010010010000100010011011011011111011111011000100110000112111222221222122211122112221212111111212222112121212211211222112112121111111111111111111111111111111111111", "positions_angstrom": [[1.488, 1.186, 6.97], [3.296, 1.514, 9.633], [5.208, 3.607, 6.314], [2.001, 6.512, 8.535], [0.108, 1.765, 7.665], [2.524, 10.424, 6.744], [6.692, 3.272, 13.345], [2.589, 1.842, 13.053], [7.032, 0.763, 11.538], [0.098, 6.063, 11.171], [1.578, 2.844, 13.768], [10.142, 4.735, 7.964], [2.964, 9.984, 8.263], [8.21, 6.783, 9.57], [4.826, 9.888, 10.38], [3.043, 0.523, 13.965], [0.076, 7.246, 5.171], [7.312, 5.701, 14.19], [6.92, 10.474, 6.183], [0.512, 0.993, 16.261], [5.449, 0.636, 6.517], [6.545, 5.991, 6.456], [1.123, 7.611, 13.865], [3.738, 6.014, 6.179], [5.057, 3.62, 7.931], [4.476, 5.198, 10.02], [7.717, 6.801, 5.7], [5.443, 2.107, 5.837], [2.614, 6.814, 5.346], [1.752, 9.341, 5.812], [1.965, 7.323, 9.929], [5.653, 4.68, 8.994], [9.348, 0.839, 7.155], [1.266, 7.563, 7.539], [7.287, 8.781, 10.779], [9.539, 5.99, 7.144], [3.376, 6.123, 7.764], [9.964, 8.506, 10.163], [8.127, 5.246, 10.132], [9.103, 8.836, 6.286], [4.217, 0.509, 15.127], [0.556, 1.615, 9.254], [10.342, 3.314, 7.184], [9.131, 0.962, 14.319], [4.167, 5.76, 11.56], [9.23, 7.217, 6.1], [1.827, 1.902, 10.279], [6.231, 9.911, 11.273], [1.466, 3.392, 10.862], [9.252, 4.439, 9.288], [5.168, 3.022, 13.915], [4.172, 0.146, 9.142], [0.641, 7.576, 10.864], [5.365, 5.119, 12.47], [8.014, 5.31, 11.762], [3.759, 1.161, 16.509], [6.908, 4.879, 12.898], [7.96, 9.428, 8.38], [1.968, 1.093, 11.727], [2.612, 7.728, 14.364], [6.523, 4.466, 5.888], [3.907, 4.44, 5.751], [3.986, 0.092, 5.997], [8.376, 8.404, 9.663], [1.427, 7.761, 5.922], [8.323, 10.082, 6.953], [2.735, 5.281, 12.205], [1.188, 8.239, 12.264], [5.176, 6.732, 5.989], [1.083, 5.178, 8.575], [6.45, 5.825, 8.107], [5.37, 0.556, 8.136], [7.641, 1.699, 21.656], [4.905, 6.867, 16.318], [7.66, 4.264, 24.007], [7.906, 2.915, 19.663], [6.098, 9.342, 19.906], [9.35, 3.02, 21.858], [7.661, 8.045, 25.386], [0.666, 6.798, 23.805], [4.161, 4.269, 24.017], [5.912, 5.38, 24.29], [4.159, 8.047, 25.392], [9.475, 1.002, 18.545], [5.911, 0.136, 24.299], [0.661, 4.268, 24.016], [9.411, 1.499, 25.779], [9.661, 8.855, 18.281], [2.41, 1.504, 25.786], [4.161, 2.8, 25.41], [5.911, 1.501, 25.776], [0.903, 6.764, 21.601], [7.452, 6.74, 21.659], [2.385, 2.871, 21.505], [2.411, 9.196, 25.823], [2.411, 3.948, 25.829], [4.155, 2.475, 19.78], [0.212, 3.534, 16.879], [9.407, 3.944, 25.828], [0.664, 9.522, 24.006], [4.153, 1.55, 23.823], [2.791, 7.793, 21.007], [2.409, 6.753, 25.77], [7.757, 9.03, 14.621], [7.659, 1.546, 23.821], [9.443, 5.885, 21.918], [9.335, 0.387, 22.032], [5.671, 7.87, 21.214], [0.734, 0.542, 20.25], [5.948, 3.773, 19.636], [7.512, 0.297, 20.028], [4.149, 6.798, 23.806], [9.494, 9.936, 20.084], [0.663, 8.046, 25.391], [5.913, 9.192, 25.818], [2.411, 0.142, 24.304], [7.661, 9.519, 24.0], [4.289, 10.474, 20.375], [8.193, 8.264, 20.472], [4.159, 9.523, 24.006], [2.246, 9.668, 20.514], [0.661, 2.799, 25.411], [4.263, 1.597, 21.701], [9.412, 6.749, 25.758], [0.609, 1.935, 21.686], [9.411, 5.38, 24.29], [2.41, 5.386, 24.295], [4.187, 6.438, 21.654], [5.983, 0.411, 22.206], [5.914, 3.946, 25.829], [7.386, 5.289, 20.309], [2.448, 0.347, 22.175], [5.909, 6.752, 25.757], [0.663, 1.551, 23.824], [7.661, 2.797, 25.407], [2.432, 5.608, 22.281], [3.126, 4.846, 17.814], [9.41, 9.189, 25.816], [5.906, 5.586, 22.3], [9.385, 4.441, 20.25], [9.412, 0.136, 24.299], [2.55, 10.183, 18.59], [7.659, 6.792, 23.802], [2.454, 3.961, 19.648], [6.866, 4.215, 9.917], [8.243, 7.28, 16.481], [4.719, 9.514, 15.158], [5.224, 9.949, 18.122], [9.346, 5.819, 18.711], [0.531, 2.05, 17.804], [4.22, 4.999, 20.254], [5.889, 2.088, 18.235], [0.366, 6.168, 13.784], [5.454, 1.502, 14.603], [9.921, 3.859, 13.028], [9.483, 9.987, 15.779], [8.764, 7.117, 14.413], [0.36, 3.063, 19.735], [4.588, 5.145, 16.698], [7.562, 10.437, 16.899], [7.209, 0.49, 13.619], [6.219, 8.621, 16.364], [5.948, 2.856, 21.546], [7.693, 1.573, 17.829], [6.656, 7.938, 18.491], [5.696, 9.54, 12.756], [0.416, 8.591, 20.845], [3.71, 8.798, 12.974], [5.962, 4.765, 17.854], [3.971, 0.912, 18.384], [8.503, 7.386, 18.305], [8.295, 2.586, 16.51], [0.031, 8.482, 14.713], [4.684, 3.996, 15.113], [0.962, 5.391, 20.19], [2.332, 2.326, 18.31], [4.013, 2.638, 12.831], [10.161, 2.697, 14.845], [0.866, 4.635, 12.237], [4.26, 7.338, 11.667]]}, "structure_after_r2SCAN": {"cell_angstrom": [10.5, 10.5, 31.0], "elements": "O O Si Si Si Si O Si O O O Si O O O O O O O O Si Si Si Si O O O O O O O Si O O O O O O Si O Si O O O Si Si Si Si O O Si Si Si O O O Si O O O O O O Si Si Si O O O O O O Hf O O O Hf O Hf O O Hf Hf O Hf O O O O Hf O Hf Hf O O O O O O O O O O O O O O O O Hf O O Hf Hf O Hf O O O O Hf Hf Hf O Hf Hf Hf Hf O O O O O O Hf O O O O Hf Hf O O Hf O O O O O Nb O O O O O Tm Tm O Nb O Tm Tm O Nb O O O Tm O Nb Nb O O O O O O Tm Nb O", "tags": "010000111110011101010010010000100010011011011011111011111011000100110000112111222221222122211122112221212111111212222112121212211211222112112121111111111111111111111111111111111111", "positions_angstrom": [[1.488, 1.186, 6.97], [3.324, 1.525, 9.597], [5.208, 3.607, 6.314], [2.001, 6.512, 8.535], [0.108, 1.765, 7.665], [2.524, 10.424, 6.744], [6.858, 3.284, 13.189], [2.749, 1.858, 12.968], [7.158, 0.732, 11.391], [0.154, 6.054, 11.16], [1.763, 2.896, 13.671], [10.142, 4.735, 7.964], [2.964, 9.984, 8.263], [8.271, 6.783, 9.493], [4.841, 9.904, 10.39], [3.218, 0.559, 13.909], [0.076, 7.246, 5.171], [7.399, 5.685, 14.192], [6.92, 10.474, 6.183], [0.864, 0.96, 16.119], [5.449, 0.636, 6.517], [6.545, 5.991, 6.456], [1.309, 7.531, 13.823], [3.738, 6.014, 6.179], [5.057, 3.62, 7.931], [4.476, 5.172, 10.014], [7.717, 6.801, 5.7], [5.443, 2.107, 5.837], [2.614, 6.814, 5.346], [1.752, 9.341, 5.812], [1.996, 7.339, 9.916], [5.653, 4.68, 8.994], [9.348, 0.839, 7.155], [1.266, 7.563, 7.539], [7.298, 8.714, 10.739], [9.539, 5.99, 7.144], [3.376, 6.123, 7.764], [9.987, 8.502, 10.187], [8.151, 5.271, 10.104], [9.103, 8.836, 6.286], [4.453, 0.504, 15.005], [0.565, 1.606, 9.253], [10.342, 3.314, 7.184], [9.39, 0.923, 14.24], [4.235, 5.761, 11.54], [9.23, 7.217, 6.1], [1.86, 1.903, 10.242], [6.3, 9.905, 11.196], [1.542, 3.404, 10.795], [9.26, 4.424, 9.286], [5.354, 2.982, 13.76], [4.172, 0.146, 9.142], [0.679, 7.568, 10.856], [5.45, 5.151, 12.455], [8.086, 5.416, 11.738], [4.116, 1.216, 16.394], [6.998, 4.916, 12.86], [7.96, 9.428, 8.38], [2.044, 1.1, 11.695], [2.805, 7.67, 14.284], [6.523, 4.466, 5.888], [3.907, 4.44, 5.751], [3.986, 0.092, 5.997], [8.413, 8.396, 9.633], [1.427, 7.761, 5.922], [8.323, 10.082, 6.953], [2.815, 5.284, 12.188], [1.252, 8.207, 12.253], [5.176, 6.732, 5.989], [1.083, 5.178, 8.575], [6.45, 5.825, 8.107], [5.37, 0.556, 8.136], [8.09, 1.735, 21.478], [5.213, 6.856, 16.169], [8.128, 4.298, 23.833], [8.337, 2.95, 19.498], [6.52, 9.373, 19.756], [9.786, 3.054, 21.697], [8.129, 8.079, 25.212], [1.133, 6.832, 23.631], [4.628, 4.304, 23.843], [6.379, 5.415, 24.117], [4.626, 8.082, 25.218], [9.893, 0.983, 18.382], [6.379, 0.17, 24.125], [1.128, 4.303, 23.843], [9.878, 1.533, 25.605], [9.99, 8.835, 18.083], [2.877, 1.538, 25.612], [4.628, 2.834, 25.236], [6.378, 1.535, 25.603], [1.36, 6.783, 21.427], [7.897, 6.77, 21.487], [2.819, 2.878, 21.366], [2.878, 9.23, 25.649], [2.878, 3.982, 25.656], [4.572, 2.523, 19.638], [0.597, 3.507, 16.782], [9.875, 3.978, 25.654], [1.131, 9.557, 23.833], [4.621, 1.585, 23.65], [3.228, 7.805, 20.845], [2.877, 6.788, 25.596], [7.975, 9.017, 14.514], [8.127, 1.58, 23.647], [9.885, 5.919, 21.744], [9.783, 0.413, 21.85], [6.112, 7.903, 21.075], [1.167, 0.547, 20.072], [6.367, 3.825, 19.47], [7.945, 0.325, 19.848], [4.616, 6.833, 23.632], [9.928, 9.928, 19.886], [1.13, 8.08, 25.217], [6.38, 9.226, 25.644], [2.878, 0.176, 24.13], [8.128, 9.553, 23.826], [4.729, 10.517, 20.23], [8.608, 8.292, 20.298], [4.627, 9.557, 23.833], [2.681, 9.679, 20.356], [1.128, 2.833, 25.237], [4.702, 1.636, 21.536], [9.88, 6.783, 25.584], [1.034, 1.95, 21.503], [9.878, 5.414, 24.116], [2.878, 5.42, 24.121], [4.643, 6.465, 21.481], [6.448, 0.433, 22.038], [6.381, 3.98, 25.655], [7.824, 5.369, 20.085], [2.899, 0.351, 22.012], [6.376, 6.786, 25.583], [1.13, 1.585, 23.65], [8.128, 2.831, 25.233], [2.892, 5.628, 22.108], [3.497, 4.866, 17.686], [9.877, 9.223, 25.642], [6.367, 5.603, 22.123], [9.835, 4.475, 20.064], [9.88, 0.17, 24.126], [2.982, 10.197, 18.452], [8.127, 6.827, 23.629], [2.879, 3.979, 19.49], [6.873, 4.253, 9.938], [8.525, 7.244, 16.347], [4.903, 9.5, 15.092], [5.608, 9.961, 17.973], [9.796, 5.807, 18.5], [0.966, 2.011, 17.657], [4.668, 5.029, 20.085], [6.29, 2.074, 18.132], [0.557, 6.085, 13.755], [5.681, 1.457, 14.409], [10.01, 3.833, 12.97], [9.79, 9.951, 15.715], [8.92, 7.088, 14.233], [0.79, 3.065, 19.588], [4.924, 5.129, 16.527], [7.898, 10.451, 16.81], [7.481, 0.453, 13.473], [6.484, 8.637, 16.26], [6.394, 2.877, 21.377], [8.085, 1.582, 17.719], [7.002, 7.931, 18.369], [5.846, 9.559, 12.707], [0.855, 8.594, 20.65], [3.86, 8.818, 12.907], [6.324, 4.74, 17.662], [4.39, 0.949, 18.25], [8.848, 7.338, 18.151], [8.636, 2.614, 16.387], [0.223, 8.381, 14.681], [4.896, 3.92, 14.994], [1.381, 5.402, 20.036], [2.756, 2.332, 18.191], [4.18, 2.617, 12.69], [10.359, 2.69, 14.777], [0.965, 4.614, 12.192], [4.343, 7.341, 11.594]]}, "notes_on_the_results": {"known_limit": "Where our DFT code holds a lanthanide's 4f shell in the core, it uses pslibrary's PAW files with an added f projector. That projector was set by agreement with VASP, so a repeat in VASP isn't wholly independent. "}, "run_times": ["melt and quench of 2 cells with the learned potential PET-MAD, 64 runs (180 atoms): 2,581 to 5,042 s each on 4 vCPUs (AMD EPYC, Intel Xeon).", "r²SCAN relaxation in our DFT code, 128 runs (180 atoms): 157 to 736 s each on 16 vCPUs (AMD EPYC, Intel Xeon).", "HSE06 single point in our DFT code, 4 runs (180 atoms): 952 to 1,019 s each on 16 vCPUs (AMD EPYC)."]}